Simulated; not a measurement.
{"subject": "Diffusion of one Ru adatom on W(110) with Zr in a quarter of its top layer", "series": ["Adatoms on W(110) with Zr in a quarter of its top layer, in which the adatom changes", "Ru adatoms on W(110), with a solute in a quarter of its top layer, in which the solute changes"], "substrate": "The cell has W₆₀Zr₄ and one adatom, in 10.95 × 10.95 Å at 109°, and is 22.2 Å high. It was cut from the bcc crystal (a = 3.162 Å in r²SCAN+rVV10), with close-packed rows along x, and its lowest 32 atoms are held. The added element's arrangement is a chosen model, p(2×2), and wasn't compared with others, such as mixed, clustered or misfitted ones. The clean slab was relaxed in each semilocal method, also from one random shake, which found nothing lower by over 0.02 eV. No other reconstruction was tried, whatever the real face does.", "method": {"r²SCAN+rVV10": "Plane-wave PAW in the DFT code, with a cutoff of 450 eV (the middle of a smooth one), 3 × 3 k-points centred on Γ, Gaussian smearing of 0.15 eV extrapolated to zero, and a dipole correction. Sites and saddles were run without spin, unless a test of each found a lower magnetic state. Each site and saddle is converged to 0.03 eV/Å on DFT's own forces, and each saddle's DFT curvature along its path is negative or nearly zero, unless a doubt says otherwise. Forces had an SCF tolerance of 1e-6 eV an atom, which is looser than the default. Each energy had the default, and the program's search for lower electronic states.", "PBEsol": "Converged in the same way at its own lattice constant (-0.2%), with a cutoff of 420 eV. Its points began at r²SCAN+rVV10's, and it had no search of its own for other sites or paths.", "RPBE": "Converged in the same way at its own lattice constant (+1.1%), with a cutoff of 420 eV. Its points began at r²SCAN+rVV10's, and it had no search of its own for other sites or paths.", "search": "The learned potential PET-MAD-S v1.6.0, corrected to this case's 17 r²SCAN+rVV10 points, proposed the structures. From 14 unlike places it found 2 sites and traced 4 paths between sites, and 2 exchanges with one surface atom, of which DFT followed the lowest if it came within about 0.6 eV of the hops. Every energy here is DFT's, but which sites a saddle joins, and the stability of each point in other directions, rest on that corrected potential. An exchange that DFT didn't follow can still end far below the adatom's lowest site.", "left_out": "The energies have no zero-point or thermal part, and no spin–orbit coupling. The cell is neutral, and the surface has no defects but those named."}, "known_errors": ["No measurement on a strained, capped, alloyed or partly covered metal was compared. Against 87 measured barriers on flat faces, mostly of metals, r²SCAN+rVV10's median error is 26% (0.08 eV), more often too high than too low, which misses our mark of 20%. Between cases that share an adatom or a substrate and differ by over 0.1 eV, it has the right order in 169 of 186 pairs, with a mean error of 47% of the mean difference. The measurements have errors too, and those of different laboratories sometimes differ severalfold. On the 67 that all three have, the median errors are 25% in r²SCAN+rVV10, 26% in PBEsol and 19% in RPBE.", "Against 26 measured adsorption energies of metal atoms, nearly all on metals, r²SCAN+rVV10's median error is 26% (0.53 eV; always guessing the measured median gives 15%), and it binds too strongly in 21. That misses our mark of 10%.", "A harder search from other starts, begun on another potential, was made for 24 random cases of this sort. It changed none of 31 barriers by over 0.03 eV, and 2 more had a value in only one of the searches. Rearranged structures are only met by chance, and it met one over 0.1 eV below the usual search's lowest in 1 of those cases. In one its lowest site was 1.6 eV (20%) higher.", "In 15 random cases on flat metals, two more layers with a finer k-mesh and more vacuum changed barriers by a mean of 0.01 eV (2% of their mean size) and at most 0.03 eV, and adsorption energies by a mean of 0.04 eV (1% or less of their mean size) and at most 0.14 eV. In 1 case the larger cell gave no barrier. In one more the two cells' lowest sites were unlike structures, 2.8 eV apart.", "In 11 random cases on flat metals, a wider cell changed barriers by a mean of 0.01 eV (3% of their mean size) and at most 0.07 eV, and adsorption energies by a mean of 0.04 eV (1% of their mean size) and at most 0.11 eV. In one more the two cells' lowest sites were unlike structures, 1.1 eV apart."], "meanings": "An adsorption energy is from the clean slab and the free atom, and is negative where the atom binds. A barrier for hopping is the highest saddle on the lowest route that was found from the adatom's lowest site to a copy of it, less that site's energy. A structure counts as rearranged, and not as a site, if an atom of the slab has left its place, or if the adatom lies over 2 Å below where it would touch the slab from above (by covalent radii).", "energies_eV": {"barrier for hopping, in the easiest direction": {"r²SCAN+rVV10": 1.86, "PBEsol": 1.813, "RPBE": 1.7}, "adsorption energy": {"r²SCAN+rVV10": -6.714, "PBEsol": -7.619, "RPBE": -6.234}}, "agreement_between_methods": ["The barrier for hopping spans 0.160 eV among these 3 methods, or 9% of their mean size.", "The adsorption energy spans 1.385 eV among these 3 methods, or 20% of their mean size.", "They agree on the sign of each energy that more than one of them gives."], "rates_per_second": {"about": "At 25, 100, 250 and 400 °C, for crossing one copy of that saddle from the site that its barrier counts from, by transition-state theory with no tunnelling or recrossing. Every method takes r²SCAN+rVV10's prefactors, which treat the adatom alone, on a held slab, as a quantum harmonic oscillator. The prefactors haven't been checked against measurements, and an error of 0.1 eV in a barrier changes a rate 49-fold at 25 °C and 5.6-fold at 400 °C.", "hopping, in the easiest direction": {"prefactor": "2.9e12, 2.9e12, 2.9e12, 2.9e12 (from vibrations of 2.6, 3.7 and 7.1 THz at the site, and 3.4 and 7.2 THz across the saddle)", "r²SCAN+rVV10": "1.0e-19, 2.2e-13, 3.5e-6, 3.4e-2", "PBEsol": "6.5e-19, 9.4e-13, 9.8e-6, 7.6e-2", "RPBE": "5.3e-17, 3.2e-11, 1.2e-4, 5.4e-1", "fastest_over_slowest": "5.1e2, 1.4e2, 35, 16"}}, "routes_in_r²SCAN+rVV10": {"barrier for hopping, in the easiest direction": "Routes of this height span the whole plane. On the corrected potential one of them has 2 moves, of 2.2 and 3.3 Å, and advances by (1.8, -5.2) Å."}, "sites_and_saddles_in_r²SCAN+rVV10": {"lowest site": {"place": "0.3 Å from a threefold site", "nearest_neighbours_A": "2 W at 2.43, 1 W at 2.58", "height_over_the_clean_slab's_outermost_atom_A": 1.47, "most_displaced_atom_of_the_slab": "W, by 0.07 Å", "adatom's_Bader_charge_e": -0.81, "adatom's_Hirshfeld_moment_muB": 0.0, "change_in_the_work_function_eV": -0.26, "atoms_around_the_adatom_A": "Ru 0.00 0.00 0.00; W -0.53 -1.56 -1.79; W 1.29 1.02 -1.79; W -1.50 1.06 -1.81; Zr 2.19 -1.55 -1.45; Zr -3.27 -1.56 -1.46; Zr 0.38 3.61 -1.46; W 0.40 -0.28 -3.97"}, "saddle of the hop": {"energy_over_the_lowest_site_eV": 1.86, "place": "0.5 Å from a short bridge", "nearest_neighbours_A": "1 W at 2.25, 1 Zr at 2.53", "height_over_the_clean_slab's_outermost_atom_A": 1.62, "most_displaced_atom_of_the_slab": "Zr, by 0.08 Å", "adatom's_Bader_charge_e": -0.65, "adatom's_Hirshfeld_moment_muB": 0.0, "change_in_the_work_function_eV": -0.16, "adatom's_rough_share_of_the_motion_along_the_path": 0.93, "atoms_around_the_adatom_A": "Ru 0.00 0.00 0.00; W 0.96 -0.09 -2.03; Zr -1.90 -0.09 -1.67; W -0.02 2.47 -1.93; W -0.90 -2.63 -1.94; W 1.85 -2.68 -1.98; Zr 3.68 -0.09 -1.60"}, "other site 1": {"energy_over_the_lowest_site_eV": 0.963, "place": "0.3 Å from a long bridge (the lattice's own site)", "nearest_neighbours_A": "1 W at 2.32, 1 Zr at 2.53", "height_over_the_clean_slab's_outermost_atom_A": 1.51, "most_displaced_atom_of_the_slab": "W, by 0.13 Å", "adatom's_Bader_charge_e": -0.76, "adatom's_Hirshfeld_moment_muB": 0.0, "change_in_the_work_function_eV": -0.17, "atoms_around_the_adatom_A": "Ru 0.00 0.00 0.00; W -0.80 -1.07 -1.90; Zr 1.11 1.63 -1.59; W 1.95 -0.95 -1.79; W -1.60 1.55 -1.79; W 0.15 0.27 -4.05; W 0.16 -3.62 -1.89; W -3.52 -1.02 -1.89"}}, "clean_surface": {"work_function_eV": {"r²SCAN+rVV10": 4.57, "PBEsol": 4.48, "RPBE": 4.26}, "top_layer's_d_band_centre_from_the_Fermi_level_eV": {"r²SCAN+rVV10": {"W": 0.19, "Zr": 1.6}}}, "free_atom": {"moment_muB": {"r²SCAN+rVV10": 4.0, "PBEsol": 4.0, "RPBE": 4.0}}, "run_times": ["r²SCAN+rVV10 relaxation of a bulk metal in the DFT code (1 atoms): 9 s on 8 vCPUs (AMD EPYC).", "r²SCAN+rVV10 relaxation of a clean slab (64 atoms): 377 s on 16 vCPUs (AMD EPYC).", "search for sites and paths on the learned potential PET-MAD-S v1.6.0 (65 atoms): 203 s on 8 vCPUs (Intel Xeon).", "r²SCAN+rVV10 single points that steer the search in the DFT code, 5 runs (65 atoms): 308 to 574 s each on 16 vCPUs (AMD EPYC, AMD EPYC 9755, Intel Xeon 6975P-C).", "search for sites and paths on the learned potential PET-MAD-S v1.6.0, corrected to the DFT points so far, 2 runs (65 atoms): 255 to 407 s each on 8 vCPUs (AMD EPYC).", "r²SCAN+rVV10 points that settle a minimum, and its search for lower states, in the DFT code, 2 runs (65 atoms): 900 to 958 s each on 16 vCPUs (Intel Xeon 6975P-C).", "r²SCAN+rVV10 points that settle a saddle, and its search for lower states, in the DFT code (65 atoms): 969 s on 16 vCPUs (Intel Xeon 6975P-C).", "r²SCAN+rVV10 single point of a clean slab, with the search for lower states, in the DFT code (64 atoms): 601 s on 16 vCPUs (Intel Xeon).", "r²SCAN+rVV10 states of a free atom in the DFT code (1 atoms): 40 s on 8 vCPUs (AMD EPYC).", "r²SCAN+rVV10 single points for the adatom's vibrations in the DFT code, 2 runs (65 atoms): 462 to 467 s each on 16 vCPUs (AMD EPYC 9755, Intel Xeon).", "PBEsol relaxation of a bulk metal in the DFT code (1 atoms): 8 s on 8 vCPUs (AMD EPYC).", "PBEsol relaxation of a clean slab, 2 runs (64 atoms): 26 to 227 s each on 16 vCPUs (AMD EPYC, Intel Xeon 6975P-C).", "PBEsol single point of a clean slab, with the search for lower states, in the DFT code (64 atoms): 391 s on 16 vCPUs (Intel Xeon).", "PBEsol states of a free atom in the DFT code (1 atoms): 14 s on 8 vCPUs (AMD EPYC).", "PBEsol points that settle a minimum, and its search for lower states, in the DFT code (65 atoms): 403 s on 16 vCPUs (Intel Xeon).", "PBEsol points that settle a saddle, and its search for lower states, in the DFT code (65 atoms): 228 s on 16 vCPUs (AMD EPYC).", "RPBE relaxation of a bulk metal in the DFT code (1 atoms): 7 s on 8 vCPUs (AMD EPYC).", "RPBE relaxation of a clean slab, 2 runs (64 atoms): 24 to 621 s each on 16 vCPUs (AMD EPYC, Intel Xeon).", "RPBE single point of a clean slab, with the search for lower states, in the DFT code (64 atoms): 670 s on 16 vCPUs (Intel Xeon Platinum 8375C).", "RPBE states of a free atom in the DFT code (1 atoms): 16 s on 8 vCPUs (AMD EPYC).", "RPBE points that settle a minimum, and its search for lower states, in the DFT code (65 atoms): 424 s on 16 vCPUs (AMD EPYC 9755).", "RPBE points that settle a saddle, and its search for lower states, in the DFT code (65 atoms): 286 s on 16 vCPUs (AMD EPYC)."]}